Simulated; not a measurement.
{"title": "the first reaction of Br₂ near the Ge–Ge back bond of (*Ge)₂(*GeBr)GeBr, on Ge(100)-(2×1), with one Br on each dimer atom", "sort": "an etchant's first reaction at a bond", "process": "chemical etching, by neutral molecules or atoms in a vacuum, with no ions, light or solvent", "equation": "the surface + Br₂(g) → Br (on a further Ge46) + Br (on its neighbour Ge42 and the site's own Ge49), with the surface's Ge42–Ge49 (the named bond) parted", "notation": "A star marks an atom that is bound to the rest of the solid, a dot a dangling bond, and (g) one molecule or atom in the gas.", "surface": "Ge(100)-(2×1), with one Br on each dimer atom. It was made from the H-ended face, with Br in place of each H.", "molecules": ["Br₂, bromine"], "method": {"slab": "The slab was cut from the bulk crystal, with 7 atomic layers and an H-capped back. The lowest 2 layers and their H are held. For this record DFT relaxed all but the 32 held atoms of the slab's 80 (Ge₅₆H₁₆Br₈), in a periodic cell of 11.31 by 11.31 Å at 90° (1.28 nm²) that is 30 Å high. The cell's sides and the held atoms' places were set beforehand, with our DFT code, another plane-wave PAW code.", "dft": "Plane-wave PAW DFT in VASP 6.6.1, with a cutoff of 500 eV, a 2×2 mesh of k-points shifted from Γ by 0.5 and 0.5 of a step, Gaussian smearing of 0.01 eV and a dipole correction. Each gas is one molecule in a box, at the same cutoff. The PAW datasets are VASP's Br_GW, Ge_GW, Ge_d and H_GW, whose projectors are applied in real space on slabs. Of an element's two, the one with the d shell as valence is for its atoms in the bonds that the search named, those that leave, those bound to N, O or F before the step, and a gas's. Structures were converged on r²SCAN+rVV10's own forces, to 0.045 eV/Å unless a doubt says otherwise, by our optimiser, in which a learned potential only chooses the next point. Each energy is then a single point from a fresh start, with its total moment held at a whole number. Where a closed shell on a slab had orbitals that polarise easily, or a narrow gap, a start with opposed moments was tried too, and a triplet if that won, if the gap was narrow or, in r²SCAN+rVV10, if one atom had filled and empty levels close together. A molecule with a small gap was tried at other total moments. Other methods began from r²SCAN+rVV10's moments, and on a slab kept an open shell's total. The lowest state is given, and that search can miss a lower one. The values in HSE06-D3(BJ), rev-vdW-DF2 and RPBE are such single points on r²SCAN+rVV10's structures, and not those methods' own minima or saddles. RPBE has no dispersion term, so can put a state that dispersion binds, as it does a large adsorbed molecule, far too high. Short launches in RPBE start each run, seed its spins, and print the charges of r²SCAN+rVV10's orbitals, which they then hold still. Their energies and forces, of which VASP can warn, aren't used. HSE06's exact exchange is on VASP's coarser grid (PRECFOCK = Fast), which by an estimate puts about 1% of such cases off by 0.02 to 0.05 eV, or over 10% of a small value.", "search": "Paths were searched with the potential PET-MAD (PET-MAD-S 1.6, learned from r²SCAN without spin), with D3(BJ) added. From 5 choices of reacting atoms it relaxed 105 poses with the bonds half made, tried to climb from 16 of them to saddles, and drove the bonds from 10 other starts, and found 8 paths, repeats included. The choices were of these sorts: end on; side on. 5 of the lowest paths were then tried in DFT. The record gives one that runs downhill from the gas if there is one, and otherwise the lowest, preferring those without side reactions. Each saddle has a negative curvature in DFT, and was followed down on both sides. A lower path, or another reaction altogether, may exist. Any barrier between the gas and the path's start wasn't searched for in DFT. Beside those counts, a second search from 33 new starts, with another learned potential, offered DFT two further paths. The path that is given came from it. Paths that begin after some other reaction were refused. That was so for 2 of the first search's tries, so another reaction may come first.", "zero_point_terms": "They are harmonic, from the vibrations of 10 atoms at and around the reacting bonds, with all the others held. DFT's are from central differences of 0.03 Å, which soften the turning of an X–H, so that a free H₂'s or HF's reads up to about 200i cm⁻¹. "}, "known_errors": ["Where 17 saddles from the same search were set against experiments, mostly for small molecules on silicon and metals, r²SCAN+rVV10's energy from the gas was off by 0.38 eV on average (70% of their mean size), and too low in 16. Against seven measured activation energies of eliminations from silanes, halodisilanes and germanes in the gas, r²SCAN+rVV10 with zero-point terms was off by 0.18 eV on average (8%), and missed our mark on the changes between like reactions (0.28 eV off, or about 100% of their mean size). On those molecules ωB97M-V (7%) and CCSD(T) (5%) met our marks. The highest step of one atom's removal didn't predict the measured activation energies of eight whole etches of Si and SiO₂, and missed our mark. Three of those, all by halogens or their atoms, had a stage for which no path to a stable product was found, and the other five were off by 0.8 eV on average (about 80%). These checks, and any counts of repeated searches, are from calculations in our DFT code, another code. The quickest 26 of 28 steps that were searched afresh in both codes had the same sort of outcome, though in one a search found only a part of the path. Their r²SCAN+rVV10 barriers and other energies differed by a mean 0.018 eV (under 2%), and by at most 0.05 eV but for two reaction energies (0.13 and 0.28 eV), whose searches probably found different products. The other 2 weren't compared.", "In a random 44 steps with a whole barrier, a harder search from another seed moved that by a mean 0.04 eV (3%), and lowered no highest saddle by over 0.05 eV, but in two it found only a barrier 0.3 or 0.5 eV (5 or 48%) higher. Of eight with a partial or stray path, it lowered one by 1.05 eV (75% of those barriers' mean). Of 11 with no barrier, it gave a saddle in one. ", "Energies are electronic ones, extrapolated to no smearing, with no zero-point, thermal or entropy terms and no spin–orbit coupling. They hold for this slab and coverage, and the slab's size wasn't varied for this case.", "Only this bond was searched, so the etchant may react more easily at another. "], "doubts": ["Some of these results are doubtful; see the notes after them."], "reacting_bonds": {"mechanism_searched": "A search for the cleavage of just this bond found no path from the whole etchant and surface. So this one asked only for one Br–Br bond's parting beside it, and the equation tells what followed.", "how_the_search_began": "side on", "bonds_to_break": ["Br81–Br82"], "pairs_that_the_search_drew_together": ["Ge49–Br81", "Ge41–Br82"], "bonds_free_to_break_or_stay": ["Ge49–Ge41"]}, "outcome": "One saddle was found on the path.", "values": [{"quantity": "barrier", "definition": "The energy of the saddle less that of the adsorbed complex. The path itself starts 0.89 eV above the latter, and no barrier between those two was calculated.", "eV": {"r²SCAN+rVV10": 1.06, "HSE06-D3(BJ)": 1.22, "rev-vdW-DF2": 0.78, "RPBE": 2.07}, "agreement": "The slab's 3 methods with dispersion span 0.44 eV, or 42% of r²SCAN+rVV10's value.", "zero_point_term_to_add_eV": {"r²SCAN+rVV10": -0.01}}, {"quantity": "saddle's energy from the gas", "definition": "The energy of the saddle less that of the reactants apart. It's negative where the saddle lies below the gas's level.", "eV": {"r²SCAN+rVV10": 0.8, "HSE06-D3(BJ)": 0.92, "rev-vdW-DF2": 0.5, "RPBE": 2.19}, "agreement": "The slab's 3 methods with dispersion agree on the sign, and span 0.42 eV, or 53% of r²SCAN+rVV10's value. RPBE, without dispersion, has the same sign as r²SCAN+rVV10.", "zero_point_term_to_add_eV": {"r²SCAN+rVV10": 0.0}}, {"quantity": "reverse barrier", "definition": "The energy of the saddle less that of the path's end.", "eV": {"r²SCAN+rVV10": 1.09, "HSE06-D3(BJ)": 1.25, "rev-vdW-DF2": 0.89, "RPBE": 0.97}, "agreement": "The slab's 3 methods with dispersion span 0.36 eV, or 33% of r²SCAN+rVV10's value.", "zero_point_term_to_add_eV": {"r²SCAN+rVV10": -0.02}}, {"quantity": "largest rise", "definition": "Each method's own largest rise from one state to a later one, between the reactants and the products, among the states that it calculated. In r²SCAN+rVV10 it's from the adsorbed complex to the saddle.", "eV": {"r²SCAN+rVV10": 1.06, "HSE06-D3(BJ)": 1.22, "rev-vdW-DF2": 0.78, "RPBE": 2.19}, "agreement": "The slab's 3 methods with dispersion span 0.44 eV, or 42% of r²SCAN+rVV10's value.", "zero_point_term_to_add_eV": {"r²SCAN+rVV10": -0.01}}, {"quantity": "adsorption energy", "definition": "The energy of the adsorbed complex less that of the reactants apart. It's negative where the gas binds, before it reacts. Only places near the reacting sites were searched.", "eV": {"r²SCAN+rVV10": -0.26, "HSE06-D3(BJ)": -0.3, "rev-vdW-DF2": -0.27, "RPBE": 0.12}, "agreement": "The slab's 3 methods with dispersion agree on the sign, and span 0.04 eV, or 15% of r²SCAN+rVV10's value. RPBE, without dispersion, has the opposite sign to r²SCAN+rVV10.", "zero_point_term_to_add_eV": {"r²SCAN+rVV10": 0.01}}, {"quantity": "reaction energy", "definition": "The energy of the path's end less that of the reactants apart. It's negative where the step releases energy. The product is the minimum in which this path ends, and may not be the lowest.", "eV": {"r²SCAN+rVV10": -0.28, "HSE06-D3(BJ)": -0.33, "rev-vdW-DF2": -0.39, "RPBE": 1.23}, "agreement": "The slab's 3 methods with dispersion agree on the sign, and span 0.11 eV, or 39% of r²SCAN+rVV10's value. RPBE, without dispersion, has the opposite sign to r²SCAN+rVV10.", "zero_point_term_to_add_eV": {"r²SCAN+rVV10": 0.02}}], "rate_constants": {"about": "log₁₀ of rates in s⁻¹ over one saddle at one site, by harmonic transition-state theory. Each takes its method's energies, and r²SCAN+rVV10's quantum vibrations of the atoms that the zero-point terms cover, with those under 50 cm⁻¹ raised to that. The spread is that of the methods with dispersion. It isn't the whole error, since tunnelling, other paths, anharmonic motion and the other atoms' entropy are left out. None is given where a barrier is too low for the theory, or from a molecule that the method binds by under 3kT. They haven't been checked against measurements, and aren't rates of growth or etching.", "tables": [{"of": "From the gas over the saddle. It's for a free site and an ideal gas at 1 Torr, and holds while adsorbed molecules mostly desorb again. None is given where they would mostly fill the site.", "rates": [{"celsius": 25, "log10_per_second": {"r²SCAN+rVV10": -12.4, "HSE06-D3(BJ)": -14.4, "rev-vdW-DF2": -7.3, "RPBE": -35.9}, "spread_in_decades": 7.1}, {"celsius": 250, "log10_per_second": {"r²SCAN+rVV10": -6.2, "HSE06-D3(BJ)": -7.4, "rev-vdW-DF2": -3.3, "RPBE": -19.6}, "spread_in_decades": 4.1}, {"celsius": 600, "log10_per_second": {"r²SCAN+rVV10": -2.8, "HSE06-D3(BJ)": -3.5, "rev-vdW-DF2": -1.1, "RPBE": -10.8}, "spread_in_decades": 2.4}]}, {"of": "From the adsorbed complex over the saddle. The molecule can desorb instead, so this doesn't rank gases by how readily they react.", "rates": [{"celsius": 25, "log10_per_second": {"r²SCAN+rVV10": -5.8, "HSE06-D3(BJ)": -8.6, "rev-vdW-DF2": -1.0, "RPBE": null}, "spread_in_decades": 7.6}, {"celsius": 250, "log10_per_second": {"r²SCAN+rVV10": 1.8, "HSE06-D3(BJ)": 0.3, "rev-vdW-DF2": 4.6, "RPBE": null}, "spread_in_decades": 4.3}, {"celsius": 600, "log10_per_second": {"r²SCAN+rVV10": 5.9, "HSE06-D3(BJ)": 5.0, "rev-vdW-DF2": 7.6, "RPBE": null}, "spread_in_decades": 2.6}]}, {"of": "Backwards from the path's end over the saddle. ", "rates": [{"celsius": 25, "log10_per_second": {"r²SCAN+rVV10": -5.6, "HSE06-D3(BJ)": -8.3, "rev-vdW-DF2": -2.2, "RPBE": -3.5}, "spread_in_decades": 6.1}, {"celsius": 250, "log10_per_second": {"r²SCAN+rVV10": 2.3, "HSE06-D3(BJ)": 0.8, "rev-vdW-DF2": 4.3, "RPBE": 3.5}, "spread_in_decades": 3.5}, {"celsius": 600, "log10_per_second": {"r²SCAN+rVV10": 6.5, "HSE06-D3(BJ)": 5.6, "rev-vdW-DF2": 7.7, "RPBE": 7.2}, "spread_in_decades": 2.1}]}]}, "states": {"about": "All of these are r²SCAN+rVV10's, unless a key names another method. An atom's number is its place in the cell, and a bonded neighbour is any atom within about 1.3 times the sum of the covalent radii, which at a saddle can be a mere contact. Energies count from the surface before the step, with any arriving gas far away. An imaginary wavenumber is from DFT's curvature along a direction that the optimiser's model gave, so its size is roughly a lower limit. A slab's gap and edges are those of the whole thin slab at its k-points, surface states and underside included, so they aren't the material's own. Those points omit Γ, so they can overstate even the slab's gap, and serve only to compare states. Where a molecule has no bound empty level, its LUMO is a state of its box. The dipole is the whole cell's, and is positive where its positive end is on top. Bader's charges are left out where their basins were doubtful, and on a slab with covalent bonds between like atoms, where their signs can mislead. Hirshfeld's are on another scale, and are usually several times smaller. ", "in_order": [{"state": "the surface before the step", "is": "a minimum", "lengths_Å": {"Ge49–Ge41": 2.45}, "bonded_neighbours_Å": {"Ge41": "Ge49 2.45, Ge56 2.45, Ge36 2.46, Ge33 2.47", "Ge49": "Br73 2.30, Ge41 2.45, Ge42 2.45, Ge52 2.52"}, "hirshfeld_charges_e": {"Ge41": -0.01, "Ge49": 0.09}, "gap_eV": {"r²SCAN+rVV10": 1.26, "HSE06-D3(BJ)": 1.64}, "band_edges_from_the_vacuum_eV": {"r²SCAN+rVV10": {"highest_filled": -6.04, "lowest_empty": -4.78}, "HSE06-D3(BJ)": {"highest_filled": -6.3, "lowest_empty": -4.67}}, "dipole_e_Å": -0.91}, {"state": "the arriving gas", "is": "a molecule of Br₂", "lengths_Å": {"Br81–Br82": 2.29}, "bonded_neighbours_Å": {"Br81": "Br82 2.29", "Br82": "Br81 2.29"}, "hirshfeld_charges_e": {"Br81": 0.0, "Br82": 0.0}, "homo_lumo_gap_eV": {"r²SCAN+rVV10": 2.64, "HSE06-D3(BJ)": 3.7}}, {"state": "the adsorbed complex", "is": "a minimum off the path, the lowest that was found with the gas whole, which may lie at another site", "energy_eV": -0.26, "lengths_Å": {"Br81–Br82": 2.31, "Br81–Br80": 3.17, "Br81–Br75": 3.76}, "bonded_neighbours_Å": {"Br75": "Ge51 2.30", "Br80": "Ge56 2.33", "Br81": "Br82 2.31", "Br82": "Br81 2.31"}, "hirshfeld_charges_e": {"Br75": -0.08, "Br80": -0.06, "Br81": -0.03, "Br82": -0.04}, "gap_eV": {"r²SCAN+rVV10": 1.26, "HSE06-D3(BJ)": 1.64}, "dipole_e_Å": -1.06}, {"state": "the path's start", "is": "a minimum", "energy_eV": 0.64, "lengths_Å": {"Br81–Br82": 2.39, "Ge49–Br81": 3.01, "Ge41–Br82": 3.81, "Ge49–Ge41": 2.47}}, {"state": "the saddle", "is": "a saddle", "energy_eV": 0.8, "lengths_Å": {"Br81–Br82": 2.59, "Ge49–Br81": 2.59, "Ge41–Br82": 3.79, "Ge49–Ge41": 2.47}, "bonded_neighbours_Å": {"Ge41": "Ge36 2.45, Ge56 2.46, Ge49 2.47, Ge33 2.49", "Ge49": "Br73 2.35, Br81 2.59, Ge41 2.47, Ge52 2.53, Ge42 2.73", "Br81": "Br82 2.59, Ge49 2.59, Ge42 2.88", "Br82": "Br81 2.59"}, "hirshfeld_charges_e": {"Ge41": -0.01, "Ge49": 0.12, "Br81": 0.05, "Br82": -0.09}, "gap_eV": {"r²SCAN+rVV10": 0.7, "HSE06-D3(BJ)": 1.01}, "dipole_e_Å": -0.93, "other_bonds_since_the_reactants": "Ge42–Br81 formed"}, {"state": "the path's end", "is": "a minimum", "energy_eV": -0.28, "lengths_Å": {"Br81–Br82": 3.51, "Ge49–Br81": 2.48, "Ge41–Br82": 3.07, "Ge49–Ge41": 2.46}, "bonded_neighbours_Å": {"Ge41": "Ge56 2.44, Ge49 2.46, Ge36 2.48, Ge33 2.50", "Ge49": "Br73 2.29, Br81 2.48, Ge41 2.46, Ge52 2.51", "Br81": "Ge49 2.48, Ge42 2.48", "Br82": "Ge46 2.58"}, "hirshfeld_charges_e": {"Ge41": 0.0, "Ge49": 0.16, "Br81": 0.06, "Br82": -0.16}, "gap_eV": {"r²SCAN+rVV10": 1.21, "HSE06-D3(BJ)": 1.54}, "dipole_e_Å": -0.86, "other_bonds_since_the_reactants": "Ge42–Br81 and Ge46–Br82 formed, and Ge42–Ge49 parted"}]}, "structures": {"about": "Positions in Å of the reacting groups and the atoms that hold them, with the vacuum along +z. The minima and saddles are r²SCAN+rVV10's. The slab is periodic in its plane, so two bonded atoms may be printed a cell apart.", "the path's start": "Ge33 2.86 5.68 12.81; Ge36 5.64 2.83 12.49; Ge41 4.35 4.16 14.12; Ge42 7.14 6.92 14.07; Ge46 1.40 7.20 14.16; Ge49 6.33 4.94 15.37; Ge52 8.11 3.22 15.17; Ge56 3.37 2.25 15.33; Br73 6.10 4.77 17.69; Br81 4.62 7.29 16.15; Br82 2.73 6.09 16.99", "the saddle": "Ge33 2.86 5.67 12.82; Ge36 5.63 2.80 12.47; Ge41 4.33 4.10 14.09; Ge42 7.09 7.00 14.09; Ge46 1.41 7.15 14.22; Ge49 6.25 4.80 15.47; Ge52 8.18 3.20 15.18; Ge56 3.35 2.21 15.33; Br73 5.95 4.26 17.74; Br81 4.90 6.96 15.95; Br82 2.75 5.96 16.99", "the path's end": "Ge33 2.87 5.63 12.81; Ge36 5.63 2.79 12.52; Ge41 4.24 4.03 14.16; Ge42 7.29 7.33 13.85; Ge46 1.56 6.90 14.49; Ge49 6.05 4.41 15.79; Ge52 8.16 3.16 15.28; Ge56 3.33 2.10 15.33; Br73 5.71 4.08 18.03; Br81 5.83 6.88 15.80; Br82 2.66 5.48 16.35"}, "notes_on_the_results": {"doubts": ["The path's start lies 0.89 eV above the adsorbed complex. No path up to it was converged, so a higher saddle may lie there.", "By the path's end, Ge42–Ge49 parted too. The search didn't ask for that, and the energies include it."]}, "run_times": ["r²SCAN+rVV10 relaxation in VASP, with the learned potential PET-MAD choosing the steps (80 atoms): 640 s on 16 vCPUs (AMD EPYC).", "r²SCAN+rVV10 single point in VASP, after a rough start in RPBE, 13 runs (80 to 82 atoms): 342 to 1,851 s each on 32 vCPUs (AMD EPYC, Intel Xeon).", "search for the step's paths with the learned potential PET-MAD and D3(BJ), 2 runs (82 atoms): 638 to 6,118 s each on 16 vCPUs (AMD EPYC, Intel Xeon).", "starts for a second search with the learned potential PET-MAD and D3(BJ), 2 runs (82 atoms): 124 to 208 s each on 8 vCPUs (AMD EPYC, Intel Xeon).", "searches for saddles and their ends with a learned potential, and not DFT, 2 runs (82 atoms): 64 to 70 s each on one shared H100.", "single points on a second search's paths with the learned potential PET-MAD and D3(BJ), 2 runs (82 atoms): 64 to 89 s each on 4 vCPUs (AMD EPYC).", "r²SCAN+rVV10 relaxation in VASP, with the learned potential PET-MAD choosing the steps, 9 runs (80 to 82 atoms): 374 to 1,324 s each on 32 vCPUs (AMD EPYC, Intel Xeon).", "r²SCAN+rVV10 relaxation of a molecule in VASP, with the learned potential PET-MAD choosing the steps (2 atoms): 223 s on 8 vCPUs (AMD EPYC).", "r²SCAN+rVV10 single point of a molecule in VASP, after a rough start in RPBE (2 atoms): 199 s on 8 vCPUs (AMD EPYC).", "r²SCAN+rVV10 search for saddles and their ends in VASP, with the learned potential PET-MAD choosing the steps, 2 runs (82 atoms): 45,683 to 54,494 s each on 32 vCPUs (AMD EPYC, Intel Xeon).", "search for the lowest product with the learned potential PET-MAD and D3(BJ) (82 atoms): 241 s on 16 vCPUs (AMD EPYC).", "rev-vdW-DF2 single point of a molecule in VASP, after a rough start in RPBE (2 atoms): 129 s on 8 vCPUs (Intel Xeon).", "RPBE single point of a molecule in VASP, after a rough start in RPBE (2 atoms): 41 s on 8 vCPUs (AMD EPYC).", "HSE06-D3(BJ) single point of a molecule in VASP, after a rough start in RPBE (2 atoms): 54 s on 8 vCPUs (Intel Xeon).", "rev-vdW-DF2 single point in VASP, after a rough start in RPBE, 7 runs (80 to 82 atoms): 250 to 1,039 s each on 16 vCPUs (AMD EPYC, Intel Xeon).", "RPBE single point in VASP, after a rough start in RPBE, 7 runs (80 to 82 atoms): 151 to 675 s each on 16 vCPUs (AMD EPYC, Intel Xeon).", "HSE06-D3(BJ) single point in VASP, after a rough start in RPBE, 7 runs (80 to 82 atoms): 876 to 5,116 s each on 32 vCPUs (AMD EPYC, Intel Xeon).", "r²SCAN+rVV10 force constants by finite differences in VASP, 7 runs (80 to 82 atoms): 5,393 to 8,919 s each on 32 vCPUs (AMD EPYC, Intel Xeon).", "r²SCAN+rVV10 force constants by finite differences in VASP (2 atoms): 281 s on 8 vCPUs (AMD EPYC).", "search for open lines to the bond with the learned potential PET-MAD and D3(BJ) (82 atoms): 352 s on 16 vCPUs (AMD EPYC).", "r²SCAN+rVV10 search for a direct attack in VASP, with the learned potential PET-MAD choosing the steps, 2 runs (82 atoms): 2,137 to 2,542 s each on 32 vCPUs (AMD EPYC, Intel Xeon).", "search for an intact product with the learned potential PET-MAD and D3(BJ) (82 atoms): 301 s on 16 vCPUs (AMD EPYC)."]}